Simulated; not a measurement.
{"formula": "C18H30Ni2O24Zn", "space_group": "C2", "property": "Bader charges", "method": {"name": "r²SCAN+U+rVV10 (U = 2.4 eV on Ni), with Bader's analysis of the density", "program": "our DFT code", "known_error": "In our tests on over 100 crystals, our DFT code's and VASP's mean charges of an element differed by 0.01 e in the median, and by about 0.3 e at most, in perchlorates, where our DFT code's match a calculation with all the electrons."}, "notes": ["Sites are numbered by element in the order of the structure's list, and are given only where an element's atoms differ by 0.05 e or more.", "A Bader charge is not an oxidation state: in a salt it's usually smaller, and in an alloy it also counts how the atoms share the space.", "Our own script averages the atoms' charges, and gives any maximum of the density on a bond between two like atoms of a non-metal or metalloid to those atoms.", "The remaining notes are on the crystal's structure and ground state.", "In our tests on oxides of divalent Mn or Ni, the gap in r²SCAN with a U was mostly too narrow, by up to 1.8 eV.", "r²SCAN+U+rVV10 can choose the wrong magnetic order, or give one to a crystal that really has none."], "caution": "The crystal's structure or ground state is in some doubt; see the notes after the results.", "values": {"mean_charges_e": {"Zn": 1.45, "Ni": 1.42, "H": 0.53, "C": 0.56, "O": -1.26}, "charges_of_unlike_sites_e": {"H1": 0.1, "H2": 0.12, "H3": 0.62, "H4": 0.63, "H5": 0.65, "H6": 0.66, "H7": 0.11, "H8": 0.1, "H9": 0.64, "H10": 0.63, "H11": 0.63, "H12": 0.65, "H13": 0.66, "H14": 0.61, "H15": 0.65, "H16": 0.65, "C1": 1.63, "C2": 0.0, "C3": -0.02, "C4": -0.01, "C5": -0.01, "C6": 1.66, "C7": -0.02, "C8": 0.0, "C9": -0.02, "C10": 0.0, "C11": 1.72, "C12": 1.72, "O1": -1.26, "O2": -1.27, "O3": -1.29, "O4": -1.26, "O5": -1.26, "O6": -1.26, "O7": -1.25, "O8": -1.26, "O9": -1.27, "O10": -1.27, "O11": -1.25, "O12": -1.24}, "mean_basin_volumes_Å3": {"Zn": 9.1, "Ni": 8.8, "H": 2.5, "C": 7.9, "O": 16.3}}, "structure": {"cell": {"a": 16.871, "b": 12.98, "c": 6.383, "beta": 111}, "sites": [["Zn", "2a", 0, 0.0029, 0], ["Ni", "4c", 0.2418, 0.2128, 0.7662], ["H", "2a", 0, 0.605, 0], ["H", "2b", 0, 0.3379, 0.5], ["H", "4c", 0.0623, 0.9304, 0.6845], ["H", "4c", 0.0775, 0.8754, 0.339], ["H", "4c", 0.0923, 0.0447, 0.7013], ["H", "4c", 0.1183, 0.8678, 0.1484], ["H", "4c", 0.1323, 0.319, 0.2002], ["H", "4c", 0.1332, 0.6226, 0.6983], ["H", "4c", 0.1271, 0.1274, 0.4101], ["H", "4c", 0.1463, 0.7956, 0.863], ["H", "4c", 0.1698, 0.155, 0.0617], ["H", "4c", 0.1981, 0.05, 0.5644], ["H", "4c", 0.2134, 0.8772, 0.0313], ["H", "4c", 0.1845, 0.7641, 0.5301], ["H", "4c", 0.2446, 0.0784, 0.0785], ["H", "4c", 0.2475, 0.3505, 0.4502], ["C", "2a", 0, 0.1953, 0], ["C", "2a", 0, 0.3083, 0], ["C", "2a", 0, 0.5216, 0], ["C", "2b", 0, 0.4211, 0.5], ["C", "2b", 0, 0.635, 0.5], ["C", "2b", 0, 0.7496, 0.5], ["C", "4c", 0.0747, 0.3615, 0.1133], ["C", "4c", 0.0747, 0.4739, 0.6132], ["C", "4c", 0.075, 0.581, 0.6112], ["C", "4c", 0.0752, 0.4684, 0.1119], ["C", "4c", 0.1523, 0.4122, 0.7355], ["C", "4c", 0.1568, 0.5249, 0.2264], ["O", "4c", 0.063, 0.9948, 0.7639], ["O", "4c", 0.067, 0.1452, 0.1089], ["O", "4c", 0.0705, 0.7975, 0.5681], ["O", "4c", 0.0871, 0.913, 0.218], ["O", "4c", 0.1468, 0.3162, 0.703], ["O", "4c", 0.1573, 0.6194, 0.1804], ["O", "4c", 0.1567, 0.1058, 0.565], ["O", "4c", 0.1745, 0.8156, 0.0192], ["O", "4c", 0.2177, 0.458, 0.866], ["O", "4c", 0.2197, 0.476, 0.3591], ["O", "4c", 0.2244, 0.1499, 0.0429], ["O", "4c", 0.2372, 0.7781, 0.5072]], "relaxed_in": "r²SCAN+U+rVV10 (U = 2.4 eV on Ni)", "starting_structure": "a measured one from the Crystallography Open Database"}, "ground_state": {"method": "r²SCAN+U+rVV10", "program": "our DFT code", "energy_above_hull_meV_per_atom": 85, "magnetic_order": "ferromagnetic", "kind_of_order_is_decided_in_this_method": false}, "notes_on_the_results": {"notes": ["The basins leave out 2% of the cell, where the density is under 0.001 electrons per bohr³.", "The remaining notes are on the crystal's structure and ground state.", "The magnetic order is undecided, since the lowest states are too close to rank with confidence."]}, "run_times": {"this_property": ["Our DFT code, r²SCAN+U+rVV10 single point with Bader charges (75 atoms, 72 k-points, spin-polarised): 6.8 min on 16 vCPUs (Intel Xeon)."]}}